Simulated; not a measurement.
{"property": "migration barrier of a dopant or an impurity", "host": "GaAs", "host_structure": "zinc-blende", "guest": "Cu", "defect": "interstitial Cu", "charge": 1, "unpaired_electrons": 0, "choice_of_charge": "A rough first look in r²SCAN tried the charges +2, +1 and 0, and set aside +2 and 0, for which it had no lowest form that held its carriers. This one was taken as the only one left. It needn't be the stable one at a given Fermi level.", "definition": "The highest point of the lowest path that was found on which the guest can travel without end in at least one direction, counted from the defect's lowest form (a form is a relaxed local minimum), at a fixed charge and spin. As for diffusion in equilibrium, the path needn't pass through that form, though a guest that starts there has to get out of it first. The guest may take a host atom's site while that atom stays beside it (within 3.3 Å for the lowest form, unless the path has a lower one, and about 4.7 Å on the way, or 0.3 Å more in the larger cell). It leaves out the energy to form the defect, and any trapping at others.", "method": "Plane-wave PAW DFT in our DFT code, on the host's r²SCAN lattice, with the supercell fixed and all atoms free. Forms were relaxed from many starts and joined by climbing-image elastic bands, in r²SCAN at 420 eV, in 64 sites with 2×2×2 k-points. The search then went on from its low forms and hops in 216 sites with one mean-value k-point. In all it took 49 relaxations and 34 bands in r²SCAN. r²SCAN's barrier is from single points on the deciding structures, at 520 eV with 2×2×2 k-points. HSE06's adds to each of those the change from r²SCAN to HSE06 in the 64-site cell, where both relaxed the forms and the bands. HSE06 had no search of its own. The barrier has no spin polarisation. Single points at 420 eV, with the searches' k-points, then tested the lowest form and the highest saddle against r²SCAN's triplet and, if that lay under 2.5 eV above, against a start with opposite spins. Warnings about magnetism can come from those. A charged cell has a uniform background, and no correction, which would nearly cancel in a barrier. There is no zero-point, thermal, spin–orbit or added dispersion term.", "known_errors": "Against measured barriers of interstitials, r²SCAN missed 13 in covalent semiconductors, mostly silicon, by 0.11 eV on average (at worst 0.75 too low); 5 of H, Li and He in TiO₂, SnO₂ and In₂O₃ by 0.42 eV on average (at worst 1.15 too low); and 10 loosely measured ones, most in nitrides, by 0.43 eV on average (at worst 1.15 too low). HSE06 did about as well. None was of a halogen or in HfO₂, ZrO₂ or Al₂O₃, and a measured barrier can include trapping or be along a harder direction. The search can miss a lower form or path. A second one, with other random starts and twice the effort, moved 3 of 97 barriers by over 0.1 eV. VASP, on the same structures, came within 0.02 eV of 18 r²SCAN barriers of closed-shell defects in hosts with a gap, on average, and 0.11 at worst.", "migration_barrier_eV": {"r2SCAN": 0.22, "HSE06": 0.21}, "r2SCAN_barrier_is_for_travel": "in all three dimensions", "directions": {"about": "These are r²SCAN's as relaxed, and those by extent count from form A. Directions and planes are in the conventional cell, and stand for their equivalents, which together may span more dimensions than one path does. All but the lowest had a lighter search, and so are upper bounds.", "r2SCAN_barriers_by_extent_of_travel_eV": {"in all three dimensions": 0.22}}, "path": {"about": "Structures and energies here are r²SCAN's as relaxed, before the final single points, and energies count from form A. A letter stands for all of a form's copies by symmetry, and a hop may be taken either way. Up to five of the lowest forms are listed, with those on the path. Other atoms than those named may lie well off their sites.", "forms": {"A": {"r2SCAN_energy_eV": 0.0, "is": "Cu between the sites. Nearest to the guest are 4 As at 2.49 to 2.51 Å and 6 Ga at 2.86 to 2.90 Å."}, "B": {"r2SCAN_energy_eV": 0.03, "is": "Cu between the sites. Nearest to the guest are 3 As at 2.40 Å and 3 Ga at 2.53 Å."}, "C": {"r2SCAN_energy_eV": 0.22, "is": "Cu between the sites. Nearest to the guest are 4 Ga at 2.52 to 2.58 Å and 6 As at 2.79 to 2.90 Å."}}, "hops": [{"hop": 1, "between": ["A", "A"], "largest_moves": "Cu by 4.0 Å", "r2SCAN_energies_along_it_eV": [0.0, 0.02, 0.02, 0.15, 0.18, 0.22, 0.07, 0.01, 0.02, 0.0], "is_the_highest": true}], "a_sequence_of_hops_that_repeats": [1], "at_the_highest_saddle": "Nearest to the guest are 4 Ga at 2.53 to 2.57 Å and 6 As at 2.81 to 2.88 Å."}, "r2SCAN_as_relaxed_by_sites_in_the_supercell_eV": {"64": 0.22, "216": 0.22, "64, for the larger cell's form and saddle": 0.22}, "structures": {"about": "The cells are the host's r²SCAN ones. The atoms are those within 4.5 Å of the guest, in Å from it, as r²SCAN relaxed them. The saddle needn't lie beside the lowest form.", "space_group": "F-43m (216)", "conventional_cell_ang": [[5.667, 0.0, 0.0], [0.0, 5.667, 0.0], [0.0, 0.0, 5.667]], "supercell_ang": [[0.0, 0.0, 17.001], [17.001, 0.0, 0.0], [0.0, 17.001, 0.0]], "lowest_form": ["Cu 0.00 0.00 0.00", "As 1.44 -1.43 -1.44", "As -1.45 -1.42 1.46", "As 1.43 1.46 1.45", "As -1.45 1.46 -1.43", "Ga -0.01 -2.86 0.01", "Ga -0.01 0.02 -2.87", "Ga 2.87 0.02 0.01", "Ga -2.89 0.02 0.01", "Ga -0.01 0.02 2.89", "Ga -0.01 2.90 0.01"], "highest_saddle": ["Cu 0.00 0.00 0.00", "Ga 1.47 1.48 -1.45", "Ga -1.49 -1.48 -1.44", "Ga 1.46 -1.47 1.51", "Ga -1.48 1.46 1.50", "As -0.01 0.00 -2.81", "As 2.83 0.00 0.03", "As -0.01 2.84 0.03", "As -0.01 -2.85 0.03", "As -2.85 -0.01 0.03", "As -0.01 -0.01 2.88"]}, "warnings_in_any_run_including_those_set_aside": {"cutoff_below_recommended": "The cutoff of 420 eV is below the recommended 500 eV.", "lost_moment": "An atom or the cell lost its initial magnetic moment.", "barrier_in_doubt": "The path is highest at an end point, so it has no barrier, to the accuracy of force_tolerance.", "neb_end_point": "The last end point is at least 0.004 eV higher than another geometry on the same side of the energy maximum, so the barrier from this end point is underestimated.", "no_starting_moments": "The calculation may have missed a lower-energy magnetic state."}, "run_times": ["a first look at one charge, with several r²SCAN relaxations side by side, in our DFT code (65 atoms): 830 s on 16 vCPUs (AMD EPYC).", "a stretch of the search, which is many r²SCAN relaxations and elastic bands, in our DFT code, 3 runs (65 atoms): 4,652 to 6,546 s each on 16 vCPUs (AMD EPYC).", "r²SCAN single point, in our DFT code, 2 runs (65 atoms): 77 to 97 s each on 16 vCPUs (AMD EPYC).", "a stretch of the search, which is many r²SCAN relaxations and elastic bands, in our DFT code (217 atoms): 2,517 s on 32 vCPUs (AMD EPYC).", "r²SCAN single point, at the higher cutoff and on the finer mesh, in our DFT code, 3 runs (217 atoms): 560 to 594 s each on 16 vCPUs (AMD EPYC).", "relaxations in r²SCAN and then in HSE06, in our DFT code, 2 runs (65 atoms): 372 to 405 s each on 16 vCPUs (AMD EPYC).", "elastic bands in r²SCAN and then in HSE06, with their ends' relaxations, in our DFT code (65 atoms): 1,298 s on 16 vCPUs (AMD EPYC).", "elastic bands in r²SCAN and then in HSE06, with their ends' relaxations, in our DFT code (65 atoms): 1,385 s on 32 vCPUs (AMD EPYC).", "HSE06 single point, in our DFT code (65 atoms): 184 s on 16 vCPUs (AMD EPYC).", "r²SCAN single points that test a closed shell against spin-polarised states, in our DFT code (217 atoms): 974 s on 32 vCPUs (AMD EPYC).", "r²SCAN and HSE06 single points that test a closed shell against spin-polarised states, in our DFT code, 2 runs (65 atoms): 1,797 to 1,955 s each on 16 vCPUs (AMD EPYC)."]}